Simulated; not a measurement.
{"formula": "Rb6BaCl8", "space_group": "Fm-3m", "property": "Bader charges", "method": {"name": "r²SCAN+rVV10, with Bader's analysis of the density", "program": "our DFT code", "known_error": "In our tests on over 100 crystals, our DFT code's and VASP's mean charges of an element differed by 0.01 e in the median, and by about 0.3 e at most, in perchlorates, where our DFT code's match a calculation with all the electrons."}, "notes": ["A Bader charge is not an oxidation state: in a salt it's usually smaller, and in an alloy it also counts how the atoms share the space.", "Our own script averages the atoms' charges, and gives any maximum of the density on a bond between two like atoms of a non-metal or metalloid to those atoms.", "The remaining notes are on the crystal's structure and ground state.", "The gap of a halide in r²SCAN+rVV10 is typically 25 to 35% too narrow, by our tests."], "structure": {"cell": {"a": 13.141}, "sites": [["Rb", "24d", 0, 0.25, 0.25], ["Ba", "4a", 0, 0, 0], ["Cl", "8c", 0.25, 0.25, 0.25], ["Cl", "24e", 0.231, 0, 0]], "relaxed_in": "r²SCAN+rVV10", "starting_structure": "a calculated one from the Alexandria database"}, "values": {"mean_charges_e": {"Rb": 0.86, "Ba": 1.58, "Cl": -0.84}, "mean_basin_volumes_Å3": {"Rb": 29.0, "Ba": 26.9, "Cl": 39.2}}, "ground_state": {"method": "r²SCAN+rVV10", "program": "our DFT code", "energy_above_hull_meV_per_atom": 43, "magnetic_order": "none"}, "notes_on_the_results": {"notes": ["The basins leave out 9% of the cell, where the density is under 0.001 electrons per bohr³."]}, "run_times": {"this_property": ["Our DFT code, r²SCAN+rVV10 single point with Bader charges (15 atoms, 4×4×4 k-mesh): 21 s on 4 vCPUs (Intel Xeon)."]}}